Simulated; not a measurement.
{"formula": "Sc2CoGe2", "space_group": "C2/m", "property": "Bader charges", "method": {"name": "r²SCAN, with Bader's analysis of the density", "program": "our DFT code", "known_error": "In our tests on over 100 crystals, our DFT code's and VASP's mean charges of an element differed by 0.01 e in the median, and by about 0.3 e at most, in perchlorates, where our DFT code's match a calculation with all the electrons."}, "notes": ["Sites are numbered by element in the order of the structure's list, and are given only where an element's atoms differ by 0.05 e or more.", "A Bader charge is not an oxidation state: in a salt it's usually smaller, and in an alloy it also counts how the atoms share the space.", "Our own script averages the atoms' charges, and gives any maximum of the density on a bond between two like atoms of a non-metal or metalloid to those atoms.", "Electrons between the atoms, as in an electride, count as an atom's unless the density has a maximum there.", "The remaining notes are on the crystal's structure and ground state.", "r²SCAN puts the magnetic metals Cr, Fe and Co too low in energy beside many of their compounds, so one that has been made can seem unstable, most of all where that element is among its competing phases.", "r²SCAN can give a metal moments that are too large, or that the real one lacks, and can choose the wrong order."], "values": {"mean_charges_e": {"Sc": 1.52, "Co": -0.59, "Ge": -1.23}, "charges_of_unlike_sites_e": {"Ge1": -0.88, "Ge2": -1.58}, "mean_basin_volumes_Å3": {"Sc": 11.7, "Co": 15.6, "Ge": 23.0}}, "structure": {"cell": {"a": 9.941, "b": 4.045, "c": 9.596, "beta": 118.3}, "sites": [["Sc", "4i", 0.0066, 0, 0.333], ["Sc", "4i", 0.1815, 0, 0.1046], ["Co", "4i", 0.2756, 0, 0.6312], ["Ge", "4i", 0.3514, 0, 0.4261], ["Ge", "4i", 0.4808, 0, 0.1257]], "relaxed_in": "r²SCAN", "starting_structure": "a calculated one from the Materials Project"}, "ground_state": {"method": "r²SCAN", "program": "our DFT code", "energy_above_hull_meV_per_atom": 12, "magnetic_order": "antiferromagnetic"}, "run_times": {"this_property": ["Our DFT code, r²SCAN single point with Bader charges (20 atoms, 375 k-points, spin-polarised): 2.7 min on 16 vCPUs (AMD EPYC)."]}}